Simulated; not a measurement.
{"formula": "Ba5In2Al2IrO13Cl", "space_group": "P6_3/mmc", "property": "electric field gradients and quadrupole couplings", "method": {"name": "r²SCAN", "program": "dft", "known_error": "These runs use the DFT code's usual PAW data, as the ground state did."}, "notes": ["The gradients are for atoms at rest. Vzz is the tensor's principal value of largest size. A coupling is the size of eQVzz/h, for the isotope's tabulated quadrupole moment Q (Stone, IAEA, INDC(NDS)-0833, 2021). A site's number counts its element's sites in the structure's order.", "Spin–orbit coupling is left out, which can move the gradients at and beside In and Ir. In our tests it moved some heavy elements' by next to nothing, and Bi's in Bi₂Se₃ by over half.", "The gradients are those of the magnetic state, whose order, uneven filling of the orbitals or slight distortion can give a site a gradient or an asymmetry that the structure's symmetry forbids. Where it makes a site's atoms differ, the largest is given. An NQR line leaves out the hyperfine field of that order, which would split it.", "The gradient at Ir depends on how its open d shell is filled, which spin–orbit coupling, left out here, can change. In our tests on four salts of Fe with nearly degenerate d orbitals, the splittings were mostly 1.6 to 3 times too large.", "The remaining notes are on the crystal's structure and ground state.", "With spin–orbit coupling a gap in r²SCAN is usually too narrow, so it needn't be nearer the real one than the gap without.", "The magnetic orders were compared without spin–orbit coupling, which is strong on Ir, and can change which is lowest.", "r²SCAN can choose the wrong magnetic order, or give one to a crystal that really has none."], "caution": "The crystal's structure or ground state is in some doubt; see the notes after the results.", "values": {"sites": {"Ba1": {"Vzz_1e21_V_per_m2": -7.1, "asymmetry": 0.0, "isotope": "137Ba", "quadrupole_coupling_size_MHz": 40.5, "highest_NQR_line_MHz": 20.3}, "Ba2": {"Vzz_1e21_V_per_m2": 3.2, "asymmetry": 0.06, "isotope": "137Ba", "quadrupole_coupling_size_MHz": 18.3, "highest_NQR_line_MHz": 9.14}, "Ba3": {"Vzz_1e21_V_per_m2": -4.75, "asymmetry": 0.01, "isotope": "137Ba", "quadrupole_coupling_size_MHz": 27.1, "highest_NQR_line_MHz": 13.6}, "In": {"Vzz_1e21_V_per_m2": 0.69, "asymmetry": 0.0, "isotope": "115In", "quadrupole_coupling_size_MHz": 13.0, "highest_NQR_line_MHz": 2.16}, "Al": {"Vzz_1e21_V_per_m2": -1.61, "asymmetry": 0.0, "isotope": "27Al", "quadrupole_coupling_size_MHz": 5.69, "highest_NQR_line_MHz": 1.71}, "Ir": {"Vzz_1e21_V_per_m2": -43.2, "asymmetry": 0.04, "Vzz_axis": "along c", "isotope": "191Ir", "quadrupole_coupling_size_MHz": 853, "highest_NQR_line_MHz": 427}, "O1": {"Vzz_1e21_V_per_m2": 3.61, "asymmetry": 0.0, "isotope": "17O", "quadrupole_coupling_size_MHz": 2.24, "highest_NQR_line_MHz": 0.671}, "O2": {"Vzz_1e21_V_per_m2": 6.44, "asymmetry": 0.18, "isotope": "17O", "quadrupole_coupling_size_MHz": 3.99, "highest_NQR_line_MHz": 1.19}, "O3": {"Vzz_1e21_V_per_m2": 4.91, "asymmetry": 0.04, "isotope": "17O", "quadrupole_coupling_size_MHz": 3.04, "highest_NQR_line_MHz": 0.911}, "Cl": {"Vzz_1e21_V_per_m2": 0.57, "asymmetry": 0.0, "isotope": "35Cl", "quadrupole_coupling_size_MHz": 1.12, "highest_NQR_line_MHz": 0.562}}}, "structure": {"cell": {"a": 5.874, "c": 25.231}, "sites": [["Ba", "2b", 0, 0, 0.25], ["Ba", "4f", "1/3", "2/3", 0.0399], ["Ba", "4f", "1/3", "2/3", 0.6307], ["In", "4e", 0, 0, 0.1122], ["Al", "4f", "1/3", "2/3", 0.1817], ["Ir", "2a", 0, 0, 0], ["O", "2c", "1/3", "2/3", 0.25], ["O", "12k", 0.1548, 0.3096, 0.5474], ["O", "12k", 0.1734, 0.3468, 0.1551], ["Cl", "2d", "1/3", "2/3", 0.75]], "relaxed_in": "r²SCAN", "starting_structure": "a measured one from the Crystallography Open Database"}, "ground_state": {"method": "r²SCAN", "program": "dft", "energy_above_hull_meV_per_atom": 0, "magnetic_order": "antiferromagnetic"}, "notes_on_the_results": {"notes": ["Among the atoms of Ir, Vzz lies along 2 different directions.", "By Löwdin's projections in the DFT code, Ir's d orbitals hold 6.82 electrons, and dxy + dx²−y² − (dxz + dyz)/2 − dz² is −0.44, with z along the axis of Vzz. These counts move charge from anions to cations, so they compare only between sites with like neighbours, and to about 0.03 electron. A positive imbalance makes Vzz more positive, but uneven p orbitals, which aren't counted, often outweigh it.", "The gradient at Ir is less sure than the known error says.", "The remaining notes are on the crystal's structure and ground state.", "The ground state's band edges weren't searched for again with spin–orbit coupling, so its gap with that may be too wide.", "Without a U, the gap in r²SCAN of a compound with moments on an open d shell can be several times too narrow.", "By the formula's charges, its Ir has four 5d electrons, and in an octahedron spin–orbit coupling usually leaves such an ion with no moment (J = 0). So the real crystal may well have no moments on Ir, and no order of them. In our tests K₂OsBr₆ and Ba₂YIrO₆ kept their moments even with the coupling, though both are really non-magnetic (Warzanowski et al., doi:10.1103/PhysRevB.108.125120, 2023; and Hammerath et al., arXiv:1707.06027, 2017)."]}, "run_times": {"this_property": ["r²SCAN single point with electric field gradients (96 atoms, 48 k-points, spin-polarised): 2.4 min on 16 vCPUs (Intel Xeon).", "r²SCAN single point (96 atoms, 48 k-points, spin-polarised): 13 min on 16 vCPUs (AMD EPYC).", "Together these used 4.0 vCPU-hours."]}}